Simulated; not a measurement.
{"series": "Single impacts of Ar on Ge(100)-(2×1), with one Cl on each dimer atom, along the normal, aimed at point 1 of an evenly scattered sequence", "what_changes": "the impact's energy", "about": "These values are gathered from the members' own records, and the series may have further members that aren't given here. A pair of members is compared in the methods that have both. The methods disagree on it if two put it in opposite orders, each by more than any stated margin, and it's otherwise too close to tell if one is within that margin. Signs are counted likewise. A percentage is null where the mean size is within the margin. Agreement between methods doesn't show that they're right.", "quantities": [{"quantity": "the share of its energy that the projectile takes away, in %", "methods_and_checks": ["Each value is from one trajectory of a neutral atom into a slab at rest, by Born–Oppenheimer dynamics in VASP in the functional that is named. It hasn't been checked against measurements. The periodic cells are small, which can change what leaves and the damage. Such cells were tested against much larger ones with Ar, on a learned potential. Where either cell lost an atom off its top, both lost as many in about 70%. The counts of broken bonds differed by 28% of their mean. Bonds are judged by distance."], "members": [{"member": "25 eV", "note": "In r²SCAN: The Ar is reflected, and keeps 2.16 eV (8.6% of its energy). Nothing else leaves within 534 fs. Once relaxed, atoms of the slab that have moved by over 1 Å: 2 Cl (the deepest began 2.0 Å above the host's top). The furthest move is 9.16 Å. Bonds between its remaining atoms that are broken: 1 Ge–Ge and 1 Ge–Cl. New ones: 2 Ge–Cl (2.32 to 2.38 Å).", "r²SCAN": 8.6}, {"member": "50 eV", "note": "In r²SCAN: The Ar is reflected, and keeps 4.88 eV (9.8% of its energy). Nothing else leaves within 301 fs. Loose when it was stopped, with its fate open: GeCl₂ (2.7 Å above the host's top, going up with 0.2 eV along the normal) and Cl (6.7 Å above the host's top, going up with 1.2 eV along the normal). The computing time ran out before the impact was over, so the slab wasn't relaxed. The run in r²SCAN was stopped early, at 301 fs. Its own record lists a doubt.", "r²SCAN": 9.8}]}, {"quantity": "the projectile's greatest depth beneath the host's highest atom, in Å", "methods_and_checks": ["Each value is from one trajectory of a neutral atom into a slab at rest, by Born–Oppenheimer dynamics in VASP in the functional that is named. It hasn't been checked against measurements."], "members": [{"member": "25 eV", "r²SCAN": -1.05}, {"member": "50 eV", "note": "The run in r²SCAN was stopped early, at 301 fs. Its own record lists a doubt.", "r²SCAN": 0.02}]}, {"quantity": "the greatest kinetic energy of any of the slab's atoms, in eV", "methods_and_checks": ["Each value is from one trajectory of a neutral atom into a slab at rest, by Born–Oppenheimer dynamics in VASP in the functional that is named. It hasn't been checked against measurements."], "members": [{"member": "25 eV", "r²SCAN": 13.51}, {"member": "50 eV", "note": "The run in r²SCAN was stopped early, at 301 fs. Its own record lists a doubt.", "r²SCAN": 22.83}]}, {"quantity": "the potential energy at the step with the greatest force on the projectile, in eV", "methods_and_checks": ["Single points in VASP on structures from one r²SCAN trajectory for each member, counted from the slab at rest and the projectile far away. All the methods share those structures, and what an impact leaves is partly chance, so their agreement doesn't make a jump between members a trend. No such energy has been checked against a measurement."], "members": [{"member": "25 eV", "r²SCAN": 10.24, "r²SCAN+rVV10": 10.12, "PBEsol": 9.5, "RPBE": 10.36}, {"member": "50 eV", "note": "The run in r²SCAN was stopped early, at 301 fs. Its own record lists a doubt.", "r²SCAN": 17.67, "r²SCAN+rVV10": 17.51, "PBEsol": 16.6, "RPBE": 17.74}], "agreement": {"margin": 0.2, "all methods": {"on_each_member's_sign": {"agree": 2, "disagree": 0}, "on_each_pair's_order": {"agree": 1, "disagree": 0}}, "r²SCAN+rVV10 against r²SCAN": {"on_each_member's_sign": {"agree": 2, "disagree": 0}, "on_each_pair's_order": {"agree": 1, "disagree": 0}, "mean_difference": -0.14, "mean_absolute_difference_as_percent_of_the_mean_size": 1.0, "mean_absolute_difference_in_changes_between_members_as_percent_of_their_mean_size": 0.5}, "PBEsol against r²SCAN": {"on_each_member's_sign": {"agree": 2, "disagree": 0}, "on_each_pair's_order": {"agree": 1, "disagree": 0}, "mean_difference": -0.905, "mean_absolute_difference_as_percent_of_the_mean_size": 6.5, "mean_absolute_difference_in_changes_between_members_as_percent_of_their_mean_size": 4.4}, "RPBE against r²SCAN": {"on_each_member's_sign": {"agree": 2, "disagree": 0}, "on_each_pair's_order": {"agree": 1, "disagree": 0}, "mean_difference": 0.095, "mean_absolute_difference_as_percent_of_the_mean_size": 0.7, "mean_absolute_difference_in_changes_between_members_as_percent_of_their_mean_size": 0.7}}}]}